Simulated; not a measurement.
{"formula": "K3CeY3Se8", "space_group": "R-3m", "property": "orbital make-up of the electronic states", "method": {"name": "r²SCAN+rVV10, with Löwdin's projections of the states", "program": "our DFT code", "known_error": "In our tests on 61 crystals, our DFT code and VASP agreed within 0.05 eV on a centre and 1 point on a share nine times in ten, but another choice of orbitals often changes a share by 10 to 60% of itself, and typically moves a centre by 0.1 eV, or by 0.3 for an early metal's d and 0.7 for a metal's p."}, "notes": ["Our DFT code projects the states on free atoms' orbitals, made orthogonal by Löwdin's method, and our own script averages over energy, so counts and shares are approximate.", "A shell's centre is the mean energy of the middle 80% of its filled states, over all its element's atoms, and its marks are the means around their 10% and 90% points. Its count includes its share of the bonds, so a formally empty shell has one too.", "Energies are from the valence-band top, and states are counted down to −12 eV, or −17 for K 3p, Ce 5d, Y 4d and Se 4p. A shell may have gaps between its marks, so its centre is a mean and needn't be a level. Weight in a distant band can pull a mark far out, and the centre too.", "The shares of the highest filled and the lowest empty state are means over any states that are degenerate with them. Those within 0.3 eV can differ, since a flatter band nearby can outweigh that state.", "The rest of the states lies in shells that aren't named, such as most elements' outer s, or in no orbital, as between the atoms. Most metals' empty p shells aren't projected on, so their neighbours' counts and shares take in part of that weight.", "The d shells of Ce and Y are wide enough to take in part of the neighbours' states, so their weight in the filled states can be too high.", "These states are calculated without spin–orbit coupling, which would split Ce 4f and Se 4p.", "The remaining notes are on the crystal's structure and ground state.", "r²SCAN leaves the 4f electron of trivalent Ce at the Fermi level, which can make an insulator a metal. A partly filled 4f shell has several states in r²SCAN, and a calculation can end in one that is up to 0.1 eV per atom above the lowest.", "The gap in r²SCAN+rVV10 is typically 20 to 30% too narrow, by our tests."], "caution": "The crystal's structure or ground state is in some doubt; see the notes after the results.", "structure": {"cell": {"a": 8.326, "c": 22.863}, "sites": [["K", "9d", 0.5, 0, 0.5], ["Ce", "3a", 0, 0, 0], ["Y", "9e", 0.5, 0, 0], ["Se", "6c", 0, 0, 0.2643], ["Se", "18h", 0.1665, 0.8335, 0.0683]], "relaxed_in": "r²SCAN+rVV10", "starting_structure": "a calculated one from the Alexandria database"}, "values": {"filled_shells": {"K 3p": {"electrons_per_atom": 6.0, "centre_eV": -12.96, "lower_mark_eV": -13.1, "upper_mark_eV": -12.7}, "Ce 5d": {"electrons_per_atom": 2.1, "centre_eV": null, "lower_mark_eV": null, "upper_mark_eV": -1.1}, "Ce 4f": {"electrons_per_atom": 1.0, "centre_eV": -0.52, "lower_mark_eV": -1.4, "upper_mark_eV": -0.2}, "Y 4d": {"electrons_per_atom": 1.7, "centre_eV": null, "lower_mark_eV": null, "upper_mark_eV": -1.0}, "Se 4p": {"electrons_per_atom": 4.8, "centre_eV": -1.36, "lower_mark_eV": -2.4, "upper_mark_eV": -0.4}}, "shares_within_0.3_eV_of_the_valence_band_top_percent": {"Se 4p": 83, "Ce 4f": 13, "Y 4d": 2, "Ce 5d": 1, "the rest": 2}, "shares_within_0.3_eV_of_the_conduction_band_bottom_percent": {"Ce 4f": 96, "Se 4p": 2, "Y 4d": 1}, "shares_of_the_highest_filled_state_percent": {"Se 4p": 83, "Ce 4f": 16, "the rest": 1}, "shares_of_the_lowest_empty_state_percent": {"Ce 4f": 99}}, "ground_state": {"method": "r²SCAN+rVV10", "program": "our DFT code", "energy_above_hull_meV_per_atom": 33, "magnetic_order": "none"}, "notes_on_the_results": {"notes": ["Part of Ce 5d lies far down, among the s bands, which pull its lower mark down to −11.0 eV, and can pull its centre too, which comes out at −2.70 eV, so neither is given as a value.", "Part of Y 4d lies far down, among the s bands, which pull its lower mark down to −10.2 eV, and can pull its centre too, which comes out at −2.39 eV, so neither is given as a value.", "The highest energy at which K 3p holds most of the states is −12.87 eV, and the next band begins 0.85 eV above that.", "The remaining notes are on the crystal's structure and ground state.", "Its Ce comes out tetravalent, with no moment, which is doubtful in a compound without N, O, F or Cl: in our tests Ce was trivalent in all 30 such compounds that had a gap and a measured structure, though most of their formulas ask for that. So the real crystal, if it exists, may have moments on Ce, and then a narrower gap or none, whatever the method's usual error."]}, "run_times": {"this_property": ["Our DFT code, r²SCAN+rVV10 single point with density of states (15 atoms, 4×4×4 k-mesh, 8×8×8 k-mesh for the density of states): 44 s on 16 vCPUs (Intel Xeon)."]}}